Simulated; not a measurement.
{"interface": "Cu(111) under a silica sheet that faces it with 2 metal-bound oxygens and 2 hydroxyl groups", "series": ["Cu(111) under sheets of methylated silica", "Metals under a silica sheet that faces them with 2 metal-bound oxygens and 2 hydroxyl groups"], "model": "One (111) layer of cristobalite, Si8O12 in a cell, with four methyl groups on its far side, stands for a low-k film. It takes the lattice of a slab of four metal layers, of which two are held. A real film is amorphous, porous and thicker, and a deposited metal can react with it.", "method": "Plane-wave PAW calculations in the DFT code, at 0 K and with no zero-point energy, in a cell 30 Å high with a dipole correction, and a smooth cutoff centred on 570 eV. The structures were relaxed in r²SCAN+rVV10, with 3×3 k-points and 0.25 eV of Gaussian smearing. The values are single points on those, at that lattice. The functionals have 4×4 or 5×5 k-points and 0.2 eV of Gaussian smearing, extrapolated to none, and a search for lower electronic states. The RPA is on PBEsol's orbitals, without spin, on 3×3 k-points with 0.1 eV of Fermi–Dirac smearing and a screening cutoff of 200 eV. H2 has a box of its own, about 11 Å wide, and in the RPA only Γ, with fixed occupations.", "search": "The learned potential PET-MAD and D3 relaxed 96 random starts of the sheet on the metal, and 48 of the free one. r²SCAN+rVV10 then relaxed 5 and 3 of the low forms in which the sheet stayed whole, and the lowest of each counts. No reaction of the groups was searched for.", "known_errors": "With 2×2 k-points, or a screening cutoff of 150 eV, the RPA's values moved by up to 0.014 J/m² (4%) in three cases on Ru, and by up to 0.026 (14%) in two on Cu. Finer runs than ours didn't finish. With a methylated sheet raised by 4.5 Å, on Ru and on Cu, it gave within 0.003 J/m² of zero. In five cases another random search moved r²SCAN+rVV10's value by under 1% in four, and by 0.04 J/m² (14%) in one. One sheet lacks the dispersion of a thicker film's deeper layers, so its works are probably low.", "lab_check": "This sort has had no lab check, as a brief search found no measured work of adhesion on a low-k film. The nearest value that we have, compared after ours were known, is 0.8 J/m² for solid Cu on SiO2 at 500 °C (Furuya 1995, doi:10.1063/1.360604, from its abstract). For Cu under the hydroxylated sheet the RPA is 82% below that, and r²SCAN+rVV10 63%, though that silica's surface groups are unknown to us.", "doubts": ["Some of these results are doubtful; see the notes after them."], "result": {"quantity": "the energy gained when the hydroxylated sheet binds to the metal and releases H2, in J/m²", "about": "It's against the bare metal and the free sheet with all its hydroxyls, each relaxed on that lattice, with the lost hydrogen as H2. So it's a reaction's energy, and not the work of breaking the bonds.", "values": {"r²SCAN+rVV10": 0.319, "r²SCAN": 0.097, "rev-vdW-DF2": 0.162, "RPBE+D4": 0.388, "RPA": 0.128}}, "r²SCAN+rVV10": {"area_A2": 87.8, "shortest_distance_to_the_metal_A": {"H": 2.26, "O": 2.06, "Si": 3.2}, "work_function_eV": {"bare": 4.91, "covered, which includes the sheet's own dipole": 3.61}, "free_sheets_vacuum_level_on_its_far_side_less_its_near_sides_eV": -0.8, "bader_charge_of_the_sheet_e": -1.43}, "structure": {"about": "Relaxed in r²SCAN+rVV10, in Å.", "cell": [[10.07, 0.0, 0.0], [-5.035, 8.721, 0.0], [0.0, 0.0, 30.0]], "atoms": ["Cu -0.000 -0.000 7.500", "Cu 1.259 -0.727 9.556", "Cu 2.497 -1.467 11.609", "Cu 3.784 -2.154 13.613", "Cu -1.259 2.180 7.500", "Cu -0.000 1.453 9.556", "Cu 1.261 0.721 11.560", "Cu 2.531 0.010 13.615", "Cu -2.518 4.360 7.500", "Cu -1.259 3.634 9.556", "Cu -0.028 2.916 11.633", "Cu 1.274 2.165 13.553", "Cu -3.776 6.541 7.500", "Cu -2.518 5.814 9.556", "Cu -1.245 5.090 11.596", "Cu 0.001 4.396 13.704", "Cu 2.517 -0.000 7.500", "Cu 3.776 -0.727 9.556", "Cu 5.036 -1.449 11.573", "Cu 6.281 -2.166 13.596", "Cu 1.259 2.180 7.500", "Cu 2.517 1.453 9.556", "Cu 3.779 0.719 11.562", "Cu 5.006 -0.011 13.602", "Cu -0.000 4.360 7.500", "Cu 1.259 3.634 9.556", "Cu 2.521 2.908 11.551", "Cu 3.772 2.160 13.570", "Cu -1.259 6.541 7.500", "Cu -0.000 5.814 9.556", "Cu 1.248 5.085 11.588", "Cu 2.508 4.336 13.549", "Cu 5.035 -0.000 7.500", "Cu 6.294 -0.727 9.556", "Cu 7.572 -1.442 11.635", "Cu 8.767 -2.173 13.670", "Cu 3.776 2.180 7.500", "Cu 5.035 1.453 9.556", "Cu 6.299 0.730 11.605", "Cu 7.544 -0.031 13.680", "Cu 2.517 4.360 7.500", "Cu 3.776 3.634 9.556", "Cu 5.063 2.913 11.625", "Cu 6.256 2.180 13.705", "Cu 1.259 6.541 7.500", "Cu 2.517 5.814 9.556", "Cu 3.783 5.093 11.582", "Cu 5.022 4.305 13.646", "Cu 7.552 -0.000 7.500", "Cu 8.811 -0.727 9.556", "Cu 10.068 -1.468 11.600", "Cu 11.384 -2.149 13.687", "Cu 6.294 2.180 7.500", "Cu 7.552 1.453 9.556", "Cu 8.801 0.734 11.602", "Cu 10.101 0.011 13.563", "Cu 5.035 4.360 7.500", "Cu 6.294 3.634 9.556", "Cu 7.548 2.893 11.609", "Cu 8.852 2.194 13.691", "Cu 3.776 6.541 7.500", "Cu 5.035 5.814 9.556", "Cu 6.284 5.093 11.594", "Cu 7.571 4.378 13.559", "Si 7.658 1.103 16.726", "Si 7.486 -1.845 17.766", "O 7.698 -0.514 16.865", "O 6.393 1.628 17.592", "O 9.002 1.732 17.392", "O 7.577 1.490 15.164", "C 7.875 -1.499 19.535", "H 7.679 -2.374 20.158", "H 8.930 -1.235 19.643", "H 7.273 -0.671 19.916", "Si 9.948 -3.295 16.643", "Si 10.246 -6.058 17.975", "O 10.223 -4.883 16.850", "O 8.446 -3.018 17.187", "O 10.975 -2.406 17.537", "O 10.085 -2.934 15.080", "C 10.508 -5.311 19.641", "H 10.556 -6.069 20.426", "H 11.428 -4.724 19.668", "H 9.680 -4.638 19.878", "Si 2.356 1.373 17.524", "Si 2.368 -1.753 17.793", "O 2.367 -0.221 17.214", "O 1.240 1.790 18.626", "O 3.826 1.814 18.010", "O 1.918 2.273 16.225", "H 2.530 2.273 15.454", "C 2.739 -1.695 19.599", "H 2.768 -2.694 20.038", "H 3.712 -1.226 19.767", "H 1.988 -1.108 20.134", "Si 4.865 -3.497 17.248", "Si 4.767 -6.288 18.617", "O 4.804 -4.662 18.386", "O 3.461 -2.718 17.040", "O 5.956 -2.382 17.652", "O 5.254 -4.284 15.859", "H 5.849 -5.055 16.002", "C 4.018 -6.607 20.266", "H 4.102 -7.661 20.533", "H 4.531 -6.022 21.031", "H 2.962 -6.336 20.282"]}, "notes_on_the_results": {"doubts": ["In RPBE+D4 the DFT code warned of dispersion_reference_change.", "In RPA the DFT code warned of large_rpa_mesh_correction."]}, "run_times": ["r²SCAN+rVV10 relaxation of a bulk crystal, in the DFT code (4 atoms): 12 s on 8 vCPUs (AMD EPYC).", "r²SCAN+rVV10 relaxation, in the DFT code, 4 runs (2 to 64 atoms): 8 to 14 s each on one H200.", "relaxations with the learned potential PET-MAD and D3, and not DFT, 2 runs (44 to 106 atoms): 138 to 1,167 s each on 16 vCPUs (AMD EPYC).", "r²SCAN+rVV10 relaxation, in the DFT code, 5 runs (106 atoms): 282 to 387 s each on 16 vCPUs (AMD EPYC).", "r²SCAN+rVV10 relaxation, in the DFT code (44 atoms): 12 s on one H100.", "r²SCAN+rVV10 single point, in the DFT code, 2 runs (106 atoms): 73 to 422 s each on 32 vCPUs (AMD EPYC).", "r²SCAN+rVV10 single point, in the DFT code, 3 runs (2 to 64 atoms): 8 to 31 s each on one H200.", "r²SCAN single point, in the DFT code (106 atoms): 410 s on 32 vCPUs (AMD EPYC).", "r²SCAN single point, in the DFT code, 3 runs (2 to 64 atoms): 9 to 28 s each on one H200.", "rev-vdW-DF2 single point, in the DFT code (106 atoms): 337 s on 32 vCPUs (AMD EPYC).", "rev-vdW-DF2 single point, in the DFT code, 3 runs (2 to 64 atoms): 10 to 14 s each on one H200.", "RPBE+D4 single point, in the DFT code (106 atoms): 236 s on 32 vCPUs (AMD EPYC).", "RPBE+D4 single point, in the DFT code, 3 runs (2 to 64 atoms): 10 to 17 s each on one H200.", "RPA@PBEsol single point, in the DFT code, 4 runs (2 to 106 atoms): 9 to 578 s each on one H200."]}